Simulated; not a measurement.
{"material": "amorphous Dy₂O₃ on GaN", "family": "amorphous insulators on GaN and silicon carbide", "design": {"channel": "GaN", "host": "Dy", "guest": null, "share": 0.3, "nitrogen": 0}, "what": "one cell of amorphous Dy₂O₃", "formula": "Dy38O57", "method": "Quenched from the melt with the learned potential PET-MAD, which also gave the vibrations, and relaxed with its cell in r²SCAN (our DFT code). The gap with vibrations is from one snapshot, so its difference from the gap at rest is noisy. A gap is at Γ. It passes over one filled level for every 20 anions, and up to as many empty ones that are spread over fewer than ten atoms. The optical permittivity is from r²SCAN in VASP.", "check_against_measurements": {"summary": "Barriers for holes were compared with 18 photoemission values from three groups, mostly of simple oxides on GaN. A change of insulator within one group's values was 0.63 eV off, against 1.03 eV for predicting no change, but among the metal oxides alone it was hardly better than predicting no change. Barriers for electrons failed the same check (1.6 eV off, no better than no change), and oxynitrides, the interface's own dipole and the other properties are unchecked.", "properties": {"barrier for holes": {"bar": "missed, with an error in a change of 0.63 eV, where 0.5 was allowed and predicting no change gives 1.03", "least_change_taken_as_resolved": "0.65 eV"}}, "failed": {"barrier for electrons": "an error in a change of 1.63 eV, against a bar of 0.50 and 1.60 for predicting no change"}}, "known_limit": "Against 12 measured cases on GaN and SiC, ten of this method's conduction edges were within about 0.8 eV, as often high as low. MgO's was about 3 eV too low, and that of an oxide of Al and Ti 1.5 eV too high. So a change in the barrier for electrons between insulators was no better than predicting none. Where our DFT code holds a lanthanide's 4f shell in the core, it uses pslibrary's PAW files with an added f projector. That projector was set by agreement with VASP, so a repeat in VASP isn't wholly independent.", "caveats": ["The learned potential treated Dy as Y. DFT has Dy with its 4f shell in the core, so the edges leave out any 4f levels.", "By our own rule, a cell is partly crystallised if its cations' strongest Bragg peak is over half a perfect crystal's. Glassy ones have 0.15 to 0.4 of it, and some lie between.", "The hybrid's gaps of these glasses can miss those of real films by about 2 eV either way. Silica's is 9.9 eV against a measured 8.9 (Afanas'ev and Stesmans, 2000), and MgO's barriers on GaN are 2.3 eV for holes and 0.1 for electrons, against a measured 1.2 and 2.8 (Supardan and colleagues, 2019)."], "quench_ps": 13.8, "partly_crystallised": true, "density_g_cm3": 7.895, "optical_permittivity_zz": 3.743, "gap_ev": {"r2scan": 3.445, "hse06": 4.437, "dielectric_dependent_pbe0": 5.318, "dielectric_dependent_pbe0_with_vibrations": 5.215}, "cations": {"Dy": {"anions_around": 5.868, "median_bond_angstrom": 2.27}}, "largest_force_left_ev_angstrom": 0.049, "structure_from_learned_potential": {"lattice_angstrom": [[11.522, 0.0, 0.0], [0.0, 11.522, 0.0], [0.0, 0.0, 11.522]], "sites_fractional": [["O", 0.5244, 0.583, 0.0133], ["O", 0.4728, 0.218, 0.9439], ["Dy", 0.6827, 0.5022, 0.9552], ["Dy", 0.9869, 0.1974, 0.5745], ["Dy", 0.2223, 0.8482, 0.9087], ["O", 0.1021, 0.2748, 0.7025], ["Dy", 0.3473, 0.6968, 0.4004], ["O", 0.8713, 0.6019, 0.3631], ["Dy", 0.7154, 0.8071, 0.8797], ["Dy", 0.7005, 0.6812, 0.4345], ["Dy", 0.4344, 0.1931, 0.5329], ["Dy", 0.1161, 0.3949, 0.8573], ["O", 0.7894, 0.1382, 0.5355], ["O", 0.1003, 0.2883, 0.451], ["Dy", 0.052, 0.0885, 0.9586], ["Dy", 0.9167, 0.3892, 0.1176], ["Dy", 0.0116, 0.7098, 0.4505], ["O", 0.1867, 0.2123, 0.9275], ["O", 0.7216, 0.3387, 0.0703], ["O", 0.0893, 0.0135, 0.7937], ["O", 0.2453, 0.1081, 0.5567], ["Dy", 0.2368, 0.1944, 0.3436], ["Dy", 0.9813, 0.8798, 0.6978], ["O", 0.5136, 0.4961, 0.777], ["O", 0.3514, 0.3521, 0.4523], ["Dy", 0.4192, 0.8774, 0.6857], ["O", 0.5576, 0.8635, 0.0203], ["O", 0.3434, 0.5847, 0.2358], ["Dy", 0.9604, 0.6404, 0.9348], ["O", 0.5136, 0.0289, 0.5863], ["O", 0.9891, 0.001, 0.5387], ["Dy", 0.688, 0.916, 0.1457], ["Dy", 0.7246, 0.3232, 0.4846], ["Dy", 0.9802, 0.4298, 0.3958], ["Dy", 0.5248, 0.0322, 0.9187], ["O", 0.7809, 0.6333, 0.8399], ["Dy", 0.1646, 0.6461, 0.6861], ["O", 0.5801, 0.8912, 0.7771], ["O", 0.884, 0.7162, 0.5937], ["Dy", 0.2386, 0.1372, 0.7465], ["Dy", 0.8478, 0.5414, 0.6712], ["Dy", 0.5382, 0.3041, 0.7803], ["Dy", 0.8319, 0.9789, 0.4165], ["O", 0.6901, 0.7533, 0.2529], ["O", 0.5709, 0.3156, 0.5918], ["O", 0.9327, 0.8488, 0.3107], ["O", 0.6941, 0.5257, 0.555], ["O", 0.3668, 0.8587, 0.5055], ["O", 0.8174, 0.8239, 0.0407], ["O", 0.4036, 0.1018, 0.3686], ["O", 0.841, 0.311, 0.3007], ["O", 0.1735, 0.7761, 0.3511], ["O", 0.3203, 0.7367, 0.7747], ["Dy", 0.3763, 0.5769, 0.8801], ["Dy", 0.7583, 0.2143, 0.9315], ["O", 0.6928, 0.8771, 0.4947], ["O", 0.0832, 0.5442, 0.5202], ["Dy", 0.4375, 0.4278, 0.3039], ["O", 0.3226, 0.5786, 0.5568], ["O", 0.6899, 0.0383, 0.2979], ["O", 0.3621, 0.2722, 0.6963], ["O", 0.0085, 0.5373, 0.7748], ["Dy", 0.6879, 0.0131, 0.6602], ["O", 0.0719, 0.7626, 0.8304], ["O", 0.1202, 0.8021, 0.5855], ["O", 0.1441, 0.0327, 0.3119], ["O", 0.0454, 0.7071, 0.1129], ["O", 0.8896, 0.3701, 0.5635], ["O", 0.7202, 0.3669, 0.8283], ["O", 0.5212, 0.5936, 0.4125], ["O", 0.9357, 0.2326, 0.9961], ["O", 0.0417, 0.4841, 0.0028], ["O", 0.4474, 0.8243, 0.2813], ["O", 0.6393, 0.1316, 0.7996], ["Dy", 0.1788, 0.5619, 0.1273], ["Dy", 0.099, 0.8745, 0.2096], ["O", 0.2426, 0.4884, 0.7583], ["O", 0.3485, 0.9875, 0.8278], ["O", 0.1477, 0.9603, 0.0474], ["Dy", 0.2182, 0.3992, 0.5801], ["O", 0.0621, 0.4503, 0.231], ["Dy", 0.4573, 0.7197, 0.1262], ["Dy", 0.5014, 0.5019, 0.5839], ["Dy", 0.6883, 0.2197, 0.2166], ["Dy", 0.5131, 0.9532, 0.399], ["O", 0.8186, 0.93, 0.7801], ["O", 0.6719, 0.0882, 0.0519], ["O", 0.5895, 0.3179, 0.3373], ["O", 0.2974, 0.7122, 0.021], ["Dy", 0.326, 0.2816, 0.0312], ["O", 0.3242, 0.3015, 0.2124], ["O", 0.2757, 0.4524, 0.9895], ["Dy", 0.8602, 0.6958, 0.1916], ["Dy", 0.1878, 0.9449, 0.4767], ["O", 0.8293, 0.5553, 0.0684]]}, "structure_after_r2scan": {"lattice_angstrom": [[11.355, -0.251, -0.143], [-0.251, 11.199, 0.224], [-0.143, 0.224, 11.733]], "sites_fractional": [["O", 0.5584, 0.626, 0.9847], ["O", 0.4826, 0.2228, 0.9389], ["Dy", 0.6871, 0.4989, 0.9437], ["Dy", 0.9794, 0.1902, 0.6], ["Dy", 0.2353, 0.8405, 0.9275], ["O", 0.1075, 0.2893, 0.7079], ["Dy", 0.3431, 0.6977, 0.3985], ["O", 0.8768, 0.5941, 0.3572], ["Dy", 0.6972, 0.7939, 0.8907], ["Dy", 0.702, 0.6813, 0.4246], ["Dy", 0.4106, 0.1878, 0.5352], ["Dy", 0.1237, 0.3985, 0.8621], ["O", 0.7846, 0.1354, 0.5409], ["O", 0.0951, 0.2756, 0.4699], ["Dy", 0.0355, 0.0786, 0.9496], ["Dy", 0.9266, 0.3789, 0.1182], ["Dy", 0.0115, 0.7141, 0.4516], ["O", 0.1817, 0.2083, 0.9359], ["O", 0.7248, 0.3374, 0.0608], ["O", 0.0444, 0.0568, 0.7691], ["O", 0.2749, 0.05, 0.6129], ["Dy", 0.2013, 0.2292, 0.3206], ["Dy", 0.9784, 0.879, 0.6905], ["O", 0.5257, 0.4949, 0.7827], ["O", 0.3309, 0.3481, 0.4436], ["Dy", 0.3945, 0.9015, 0.6789], ["O", 0.5623, 0.8687, 0.0315], ["O", 0.3517, 0.5825, 0.2383], ["Dy", 0.9657, 0.645, 0.9358], ["O", 0.519, 0.0365, 0.5757], ["O", 0.9896, 0.0025, 0.5307], ["Dy", 0.7027, 0.9172, 0.1499], ["Dy", 0.7178, 0.3186, 0.4864], ["Dy", 0.9811, 0.4229, 0.3986], ["Dy", 0.5262, 0.0271, 0.9204], ["O", 0.7891, 0.6337, 0.8399], ["Dy", 0.1654, 0.6551, 0.6916], ["O", 0.5623, 0.8912, 0.7822], ["O", 0.8901, 0.7136, 0.5922], ["Dy", 0.2338, 0.1423, 0.7628], ["Dy", 0.8451, 0.5317, 0.6796], ["Dy", 0.5427, 0.2996, 0.7715], ["Dy", 0.8313, 0.9893, 0.4153], ["O", 0.6751, 0.726, 0.2324], ["O", 0.5594, 0.3205, 0.5837], ["O", 0.9074, 0.8536, 0.2979], ["O", 0.6977, 0.5271, 0.5514], ["O", 0.3742, 0.8537, 0.5001], ["O", 0.8224, 0.8256, 0.0391], ["O", 0.3479, 0.0897, 0.3857], ["O", 0.8412, 0.3073, 0.2966], ["O", 0.1696, 0.7926, 0.349], ["O", 0.3194, 0.744, 0.7815], ["Dy", 0.3891, 0.585, 0.8787], ["Dy", 0.7608, 0.2153, 0.9301], ["O", 0.6899, 0.873, 0.4848], ["O", 0.0886, 0.5478, 0.5139], ["Dy", 0.4412, 0.4257, 0.3148], ["O", 0.3295, 0.5824, 0.5597], ["O", 0.6823, 0.0411, 0.2957], ["O", 0.3568, 0.2783, 0.691], ["O", 0.014, 0.5431, 0.7804], ["Dy", 0.6849, 0.0025, 0.6637], ["O", 0.0788, 0.778, 0.8312], ["O", 0.1271, 0.8106, 0.5823], ["O", 0.1147, 0.0517, 0.3006], ["O", 0.0513, 0.6993, 0.1209], ["O", 0.8891, 0.3695, 0.5635], ["O", 0.736, 0.3728, 0.8128], ["O", 0.5204, 0.5947, 0.4138], ["O", 0.9373, 0.2256, 0.0035], ["O", 0.051, 0.4832, 0.0075], ["O", 0.4513, 0.8291, 0.279], ["O", 0.6445, 0.1286, 0.7969], ["Dy", 0.1924, 0.5555, 0.1257], ["Dy", 0.0824, 0.8855, 0.2078], ["O", 0.2509, 0.4958, 0.7618], ["O", 0.3416, 0.9945, 0.8497], ["O", 0.1394, 0.9544, 0.0408], ["Dy", 0.2183, 0.4066, 0.5852], ["O", 0.0873, 0.4032, 0.2399], ["Dy", 0.4826, 0.713, 0.1387], ["Dy", 0.5071, 0.5114, 0.5904], ["Dy", 0.6855, 0.2231, 0.2124], ["Dy", 0.5064, 0.9624, 0.3967], ["O", 0.8115, 0.9069, 0.7755], ["O", 0.6779, 0.0881, 0.0532], ["O", 0.5898, 0.3105, 0.3363], ["O", 0.3128, 0.6976, 0.0259], ["Dy", 0.3352, 0.2733, 0.0307], ["O", 0.3398, 0.3017, 0.206], ["O", 0.2892, 0.4494, 0.9889], ["Dy", 0.8565, 0.6848, 0.185], ["Dy", 0.1964, 0.9602, 0.4614], ["O", 0.8377, 0.5475, 0.0631]]}, "run_times": ["r²SCAN and HSE06 on the channel's crystal in our DFT code (4 atoms): 11 s on 16 vCPUs (Intel Xeon).", "melt, quench and vibrations of the glass with PET-MAD, 6 runs (95 atoms): 777 to 1,627 s each on 4 vCPUs (Intel Xeon).", "r²SCAN relaxation of the glass in our DFT code, 6 runs (95 atoms): 201 to 545 s each on 16 vCPUs (AMD EPYC, Intel Xeon).", "levels of the glass in our DFT code, once with HSE06 and twice with dielectric-dependent PBE0, 6 runs (95 atoms): 200 to 329 s each on 16 vCPUs (AMD EPYC).", "melt and quench of the insulator on the channel with PET-MAD, 10 runs (277 atoms): 1,134 to 7,802 s each on 16 vCPUs (AMD EPYC).", "r²SCAN relaxation of the stack in our DFT code, 10 runs (367 atoms): 356 to 1,634 s each on 16 vCPUs (AMD EPYC, Intel Xeon)."]}